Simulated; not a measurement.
{"formula": "In2TiO5", "space_group": "Pnma", "property": "infrared spectrum", "method": {"name": "r²SCAN, from the harmonic vibrations at Γ and the Born charges", "program": "dft", "known_error": "In our tests of r²SCAN on 200 measured infrared and Raman lines of 41 crystals, half of the frequencies were within 1.6% and nine in ten within 7%, soft ones worst, but no intensity was compared with a measurement."}, "notes": ["By symmetry, the optical modes are 16Ag + 8B1g + 16B2g + 8B3g, seen in Raman spectra alone; 15B1u + 7B2u + 15B3u, seen in infrared spectra alone; and 8Au, seen in neither.", "The lines are at their harmonic, transverse frequencies. Stability away from Γ wasn't calculated. Only some are described one by one, mostly the strongest. Intensities are areas, averaged over directions and for a mole of the formula as it's written. A relative one has the largest as 100, and is null where symmetry forbids the line. Brackets give the direction of the field that is absorbed. Only the main shares of the kinetic energy are given. A line with no motion named may still stretch bonds.", "The remaining notes are on the crystal's structure and ground state.", "The gap in r²SCAN is typically 20 to 30% too narrow, by our tests."], "values": {"infrared_active_lines": 37, "strongest_line_cm-1": 610, "its_intensity_km_per_mol": 2389, "total_intensity_km_per_mol": 9716, "highest_polar_longitudinal_frequency_cm-1": 846, "lines": [{"frequency_cm-1": 71, "symmetry": "Ag", "relative_intensity": null, "raman_active": true, "kinetic_energy": "In 76%, O 18%"}, {"frequency_cm-1": 176, "symmetry": "B3u (∥ a)", "relative_intensity": 31, "raman_active": false, "kinetic_energy": "O 72%, In 26%"}, {"frequency_cm-1": 306, "symmetry": "B3u (∥ a)", "relative_intensity": 32, "raman_active": false, "kinetic_energy": "Ti 44%, O 39%, In 17%"}, {"frequency_cm-1": 319, "symmetry": "B2u (∥ b)", "relative_intensity": 46, "raman_active": false, "kinetic_energy": "O 90%"}, {"frequency_cm-1": 362, "symmetry": "B2u (∥ b)", "relative_intensity": 28, "raman_active": false, "kinetic_energy": "O 91%"}, {"frequency_cm-1": 384, "symmetry": "B1u (∥ c)", "relative_intensity": 37, "raman_active": false, "kinetic_energy": "O 55%, Ti 40%"}, {"frequency_cm-1": 463, "symmetry": "B3u (∥ a)", "relative_intensity": 25, "raman_active": false, "kinetic_energy": "O 94%"}, {"frequency_cm-1": 610, "symmetry": "B2u (∥ b)", "relative_intensity": 100, "raman_active": false, "kinetic_energy": "O 84%, Ti 16%", "motion": "stretches Ti–O"}, {"frequency_cm-1": 734, "symmetry": "B1u (∥ c)", "relative_intensity": 19, "raman_active": false, "kinetic_energy": "O 91%", "motion": "stretches Ti–O"}, {"frequency_cm-1": 812, "symmetry": "B2g", "relative_intensity": null, "raman_active": true, "kinetic_energy": "O 81%, Ti 18%", "motion": "stretches Ti–O"}], "all_absorbing_lines_cm-1": [78, 108, 118, 125, 126, 143, 157, 163, 176, 193, 200, 222, 233, 251, 279, 293, 306, 319, 347, 362, 364, 384, 384, 412, 413, 433, 449, 463, 485, 487, 560, 580, 594, 609, 610, 734, 775], "their_relative_intensities": [0, 0, 0, 3, 0, 0, 13, 0, 31, 9, 1, 1, 0, 0, 7, 0, 32, 46, 4, 28, 15, 4, 37, 5, 0, 6, 4, 25, 6, 1, 4, 0, 0, 1, 100, 19, 3]}, "structure": {"cell": {"a": 7.278, "b": 3.5, "c": 14.955}, "sites": [["In", "4c", 0.1, 0.25, 0.0835], ["In", "4c", 0.1725, 0.25, 0.7395], ["Ti", "4c", 0.1088, 0.25, 0.4221], ["O", "4c", 0.241, 0.25, 0.3195], ["O", "4c", 0.3464, 0.25, 0.4957], ["O", "4c", 0.3714, 0.25, 0.1487], ["O", "4c", 0.4265, 0.25, 0.9545], ["O", "4c", 0.4391, 0.25, 0.6756]], "relaxed_in": "r²SCAN", "starting_structure": "a calculated one from the Materials Project"}, "ground_state": {"method": "r²SCAN", "program": "dft", "energy_above_hull_meV_per_atom": 0, "magnetic_order": "none"}, "notes_on_the_results": {"notes": ["The Born charges, as means over directions and each element's atoms, are 3.50 for In, 5.71 for Ti and −2.54 for O."]}, "run_times": {"this_property": ["r²SCAN DFPT Γ-point phonons, permittivity and Born charges with their ground state (32 atoms, 42 k-points, 192-point k-mesh for the field's response in a reduced basis): 45 min on 16 vCPUs (AMD EPYC)."]}}